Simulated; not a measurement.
{"formula": "V2Ru", "space_group": "Cmcm", "property": "Mössbauer parameters", "of": {"nucleus": "99Ru"}, "method": {"name": "r²SCAN", "program": "dft", "known_error": "In our tests its isomer shifts missed 11 measured ones by 0.06 mm/s on average, of a range of 1.9."}, "notes": ["The parameters are for atoms at rest. Velocities are for the γ ray of 89.4 keV. The coupling is eQVzz, for the excited level's tabulated quadrupole moment Q of +231 mb (Stone, IAEA, INDC(NDS)-0833, 2021).", "The isomer shift is against Ru metal, from the density at the nucleus by a straight line that is fitted to the measured shifts of 11 sites. Four of those are complex ions, which we calculated in salts of our own choice. We haven't compared this nucleus's calculated couplings with measured ones.", "Where the asymmetry is near 1, the signs and Vzz's axis say little."], "caution": "The crystal's structure or ground state is in some doubt; see the notes after the results.", "values": {"sites": {"Ru": {"isomer_shift_mm_per_s": 0.15, "quadrupole_coupling_mm_per_s": 0.14, "Vzz_1e21_V_per_m2": 1.79, "asymmetry": 0.96, "Vzz_axis": "along a"}}}, "structure": {"cell": {"a": 2.962, "b": 12.651, "c": 4.227}, "sites": [["V", "4c", 0, 0.0865, 0.25], ["V", "4c", 0, 0.7499, 0.25], ["Ru", "4c", 0, 0.4176, 0.25]], "relaxed_in": "r²SCAN", "starting_structure": "a calculated one from the Alexandria database"}, "ground_state": {"method": "r²SCAN", "program": "dft", "energy_above_hull_meV_per_atom": 11, "magnetic_order": "none"}, "notes_on_the_results": {"notes": ["By Löwdin's projections, Ru's d orbitals hold 7.34 electrons, and dxy + dx²−y² − (dxz + dyz)/2 − dz² is +0.01, with z along the axis of Vzz. These counts move charge from anions to cations, so they compare only between sites with like neighbours, and to about 0.03 electron. A positive imbalance makes Vzz more positive, but uneven p orbitals, which aren't counted, often outweigh it.", "The remaining notes are on the crystal's structure and ground state.", "The crystal lies 11 meV per atom above another structure of this formula, one from OQMD in space group I4/mmm."]}, "run_times": {"this_property": ["r²SCAN single point with electric field gradients (6 atoms, 4,900 k-points): 21 s on 16 vCPUs (Intel Xeon).", "r²SCAN single point with electric field gradients (6 atoms, 2,352 k-points): 44 s on 4 vCPUs (Intel Xeon).", "r²SCAN single point (6 atoms, 1,120 k-points): 28 s on 4 vCPUs (Intel Xeon).", "Together these used 10 vCPU-minutes."]}}